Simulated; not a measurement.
{"formula": "Mn2PtSb6", "space_group": "P-31m", "property": "orbital make-up of the electronic states", "method": {"name": "r²SCAN, with Löwdin's projections of the states", "program": "our DFT code", "known_error": "In our tests on 61 crystals, our DFT code and VASP agreed within 0.05 eV on a centre and 1 point on a share nine times in ten, but another choice of orbitals often changes a share by 10 to 60% of itself, and typically moves a centre by 0.1 eV, or by 0.3 for an early metal's d and 0.7 for a metal's p."}, "notes": ["Our DFT code projects the states on free atoms' orbitals, made orthogonal by Löwdin's method, and our own script averages over energy, so counts and shares are approximate.", "A shell's centre is the mean energy of the middle 80% of its filled states, over all its element's atoms, and its marks are the means around their 10% and 90% points. Its count includes its share of the bonds, so a formally empty shell has one too.", "Energies are from the Fermi level, and states are counted down to −12 eV, or −17 for Sb 5s and Sb 5p. A shell may have gaps between its marks, so its centre is a mean and needn't be a level. Weight in a distant band can pull a mark far out, and the centre too.", "Densities of states are of both spins, and are converged to about 5%, except beside narrow peaks and in dips. Those at the Fermi level are averaged over about 0.1 eV, so beside a steep edge they take in its tail.", "The rest of the states lies in shells that aren't named, such as most elements' outer s, or in no orbital, as between the atoms. Most metals' empty p shells aren't projected on, so their neighbours' counts and shares take in part of that weight.", "These states are calculated without spin–orbit coupling, which would split Pt 5d and Sb 5p.", "The remaining notes are on the crystal's structure and ground state.", "r²SCAN can give a metal moments that are too large, or that the real one lacks, and can choose the wrong order."], "values": {"filled_shells": {"Mn 3d": {"electrons_per_atom": 5.6, "centre_eV": -3.06, "lower_mark_eV": -4.5, "upper_mark_eV": -1.4}, "Pt 5d": {"electrons_per_atom": 9.0, "centre_eV": -3.92, "lower_mark_eV": -5.7, "upper_mark_eV": -2.3}, "Sb 5s": {"electrons_per_atom": 1.8, "centre_eV": -9.41, "lower_mark_eV": -11.4, "upper_mark_eV": -4.8}, "Sb 5p": {"electrons_per_atom": 3.4, "centre_eV": -3.08, "lower_mark_eV": -6.6, "upper_mark_eV": -0.8}}, "states_at_the_fermi_level_per_eV_per_atom": 0.33, "mean_states_per_eV_per_atom_in_ranges_from_the_fermi_level": {"−1.5 to 0 eV": 0.49, "−0.3 to 0 eV": 0.32, "0 to 0.3 eV": 0.42, "0 to 1.5 eV": 0.56}, "shares_at_the_fermi_level_percent": {"Sb 5p": 54, "Mn 3d": 25, "Pt 5d": 7, "Sb 5s": 7, "the rest": 7}, "states_at_the_fermi_level_per_eV_per_atom_of_its_element": {"Mn 3d": 0.37, "Pt 5d": 0.22, "Sb 5s": 0.033, "Sb 5p": 0.27}}, "structure": {"cell": {"a": 6.813, "c": 5.404}, "sites": [["Mn", "2c", "1/3", "2/3", 0], ["Pt", "1b", 0, 0, 0.5], ["Sb", "6k", 0.3595, 0, 0.283]], "relaxed_in": "r²SCAN", "starting_structure": "a calculated one from the Alexandria database"}, "ground_state": {"method": "r²SCAN", "program": "our DFT code", "energy_above_hull_meV_per_atom": 137, "magnetic_order": "antiferromagnetic"}, "notes_on_the_results": {"notes": ["Within 1.5 eV of the Fermi level the density of states, per eV and atom and averaged over about 0.1 eV, is highest (1.07) at the upper end of that range. Within 1.5 eV of the Fermi level it is lowest (0.31) at −0.05 eV."]}, "run_times": {"this_property": ["Our DFT code, r²SCAN single point with density of states (18 atoms, 144 k-points, 726-point k-mesh for the density of states, spin-polarised): 35 s on 16 vCPUs (AMD EPYC)."]}}